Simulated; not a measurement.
{"material": "amorphous SiO₂/largely crystalline HfO₂ with an oxide layer of 75% La and 25% Tc", "family": "dipole layers between amorphous silica and largely crystalline hafnia", "design": {"dopant": "La", "codopant": "Tc", "share": 25}, "added_cations_1e14_per_cm2": {"La": 5.44, "Tc": 1.81}, "method": "Learned potentials made this structure. NEP89 quenched the two films, and PET-MAD relaxed them, and then, with every mass set to 25 u, melted the middle of the stack at 5000 K, held it at 3200 K for 4.5 ps, cooled it to 1400 K in 9 ps and then to 100 K, and relaxed it. r²SCAN at 500 eV (PAW, Γ point, dipole correction) then relaxed it for up to 12 steps, towards 0.12 eV/Å. Atoms tagged 0 stayed where the potentials put them, and those tagged 2 moved as one body. The undoped stacks' and crystalline oxides' values were calculated beforehand in the DFT code, with the same PAW files. A threshold shift is the vacuum step of a blank, which is the same stack with a layer of HfO₂, less this stack's. In trials with Tc alone, no chain of bonds joined the silica to the hafnia in 8 of 11 cells. The shift of such a cell is that of two separate faces with the oxide between them, and not of a bonded gate stack.", "check_against_measurements": "This method missed its check: for six elements, differences between mean shifts were 0.32 V off, where 0.25 was allowed and predicting no change gives 0.44. That supports a large change's direction, and not its size. The other quantities are unchecked. No measured shift was compared for Tc.", "limits": "There is no silicon channel, gate metal or fixed charge, and the layer was put at the interface by hand. The potentials have no explicit long-range electrostatics. PET-MAD's energies favour large dipoles more than r²SCAN's do, so it probably exaggerates differences between layers. The slab's free faces can set its gap. The melt's height is fixed by an assumed volume for each oxide, which the added thickness mostly repeats.", "note": "This is one small glass. Its step scatters from glass to glass by 0.6 to 1.2 V, depending on the layer, so only the mean of many is a prediction. A state's shares are as the DFT code divides it among the atoms, and another division would give other shares.", "zero_of_the_shifts": "The blank only adds HfO₂ to HfO₂, which should shift nothing, yet its vacuum step lies 0.26 ± 0.05 V from that of the stack with no layer, for an unknown cause. So the zero of these shifts is unsure by about that much, and those from the blank were mostly more negative than the measured ones.", "threshold_shift_of_all_cells_V": {"mean": -0.511, "standard_error": 0.071, "cells": 113, "mean_from_the_stack_with_no_layer": -0.247}, "r2SCAN": {"vacuum_step_hafnia_less_silica_eV": -1.355, "slab_gap_eV": 1.319, "highest_filled_state_shares": {"Si": 0.05, "O": 0.94, "Hf": 0.0, "La": 0.0, "Tc": 0.0}, "lowest_empty_state_shares": {"Si": 0.01, "O": 0.48, "Hf": 0.0, "La": 0.01, "Tc": 0.5}, "threshold_shift_V": -0.063, "largest_force_left_eV_per_angstrom": 1.526, "dopants": {"La": {"effective_coordination_number": 5.47, "oxygen_bond_angstrom": 2.431, "share_of_its_oxygens_on_Si": 0.41, "share_of_its_oxygens_on_Hf": 0.52}, "Tc": {"effective_coordination_number": 4.21, "oxygen_bond_angstrom": 1.751, "share_of_its_oxygens_on_Si": 0.11, "share_of_its_oxygens_on_Hf": 0.11}}, "Si_O_Si_bridges": 41, "oxygens_on_one_Si": 14, "O_O_bonds": 0}, "structure_from_the_learned_potentials": {"cell_angstrom": [10.5, 10.5, 30.0], "elements": "Si O O Si Si Si Si O O Si Si O Si O O O O O O Si O O Si O O O O Si O Si O Si O O O O O O Si O O O Si O Si O Si Si O Si O Si Si O O Si O O O O O O O Si O Si O O O O O O O O O Hf Hf Hf O O O Hf O Hf O Hf O Hf Hf Hf O O O Hf O O Hf Hf O O Hf Hf O O O Hf O O Hf O O Hf O O O O O Hf Hf O O Hf O O Hf O O Hf Hf O O O O O O O O O O O Hf O O O O O La Tc La Tc O O O O O O O La O O La O La O O La O O", "tags": "000110000011010101110110011001011111011101001111100011011110010010101010121212222212222122112112112121211122111211212122112212222111211211211122111111111111111111111111", "positions_angstrom": [[0.76, 0.581, 5.759], [4.452, 4.374, 7.925], [8.65, 3.185, 6.648], [4.455, 2.715, 13.2], [10.105, 5.122, 10.197], [4.683, 7.5, 6.458], [5.706, 1.906, 5.851], [0.191, 9.733, 6.466], [2.17, 0.05, 5.106], [8.631, 1.666, 6.059], [7.408, 6.512, 10.656], [7.152, 7.649, 11.744], [9.533, 9.768, 7.608], [0.325, 8.503, 14.622], [4.379, 6.017, 5.845], [0.965, 6.057, 10.152], [1.183, 1.844, 6.684], [1.693, 0.618, 10.731], [9.045, 6.283, 10.699], [0.758, 9.418, 15.87], [5.341, 3.475, 5.587], [3.944, 1.179, 9.671], [6.306, 3.598, 10.982], [3.704, 10.429, 7.361], [3.813, 7.754, 7.814], [4.742, 8.527, 14.764], [3.069, 8.001, 10.289], [9.352, 4.511, 7.252], [2.787, 3.875, 5.948], [3.537, 5.744, 13.419], [4.206, 8.718, 5.468], [2.374, 3.159, 17.44], [10.379, 9.868, 8.993], [10.127, 3.955, 11.296], [2.37, 4.791, 17.452], [9.506, 1.978, 12.842], [7.197, 1.58, 5.308], [7.732, 2.844, 10.812], [3.586, 3.94, 9.31], [1.074, 2.465, 16.809], [8.646, 0.603, 7.301], [5.143, 3.384, 9.922], [1.56, 3.396, 6.895], [2.054, 3.38, 8.441], [4.047, 8.523, 9.159], [10.089, 0.084, 16.03], [2.472, 6.405, 10.643], [2.926, 1.657, 10.88], [2.533, 6.326, 12.256], [7.62, 7.162, 7.607], [9.89, 1.242, 5.066], [4.726, 0.668, 8.391], [9.244, 2.547, 11.375], [6.637, 5.182, 11.052], [8.622, 8.436, 7.604], [0.137, 0.116, 10.434], [7.052, 6.914, 9.108], [2.785, 3.231, 10.664], [2.151, 10.274, 15.612], [9.582, 4.357, 8.848], [0.354, 4.46, 6.616], [10.23, 9.595, 11.599], [4.675, 0.869, 5.132], [4.265, 4.461, 6.3], [5.082, 8.646, 17.554], [3.661, 10.243, 5.736], [3.514, 5.511, 9.871], [8.454, 5.859, 7.023], [7.238, 8.629, 14.046], [5.608, 1.663, 7.468], [5.805, 3.07, 12.429], [6.298, 7.531, 6.72], [2.314, 1.629, 21.25], [6.53, 1.573, 24.932], [7.146, 10.26, 19.176], [5.092, 1.572, 23.406], [6.102, 1.633, 19.467], [10.347, 5.067, 23.402], [6.204, 10.321, 23.119], [8.975, 5.066, 24.87], [3.678, 6.827, 22.927], [10.342, 1.572, 23.403], [9.088, 2.635, 15.536], [5.09, 8.573, 23.412], [3.676, 10.325, 22.924], [7.677, 10.32, 24.504], [8.936, 3.312, 22.919], [3.423, 6.623, 20.84], [7.68, 6.82, 24.504], [7.681, 3.317, 24.502], [3.52, 1.579, 12.433], [4.833, 5.045, 21.269], [3.719, 8.577, 24.884], [5.665, 3.257, 16.27], [7.494, 5.057, 20.922], [8.93, 6.822, 22.92], [3.564, 10.499, 20.795], [8.556, 10.249, 20.818], [1.278, 8.572, 24.931], [9.985, 5.051, 21.191], [2.427, 6.822, 24.509], [8.673, 3.349, 20.778], [6.213, 3.32, 23.111], [10.059, 1.53, 21.351], [9.77, 7.034, 19.178], [3.465, 3.314, 20.819], [0.964, 3.32, 23.111], [6.536, 5.068, 24.932], [0.846, 1.442, 19.852], [8.667, 5.869, 14.191], [7.44, 8.561, 21.051], [2.429, 3.32, 24.505], [7.112, 6.866, 19.184], [0.957, 8.586, 17.271], [0.956, 6.822, 23.118], [4.542, 8.627, 21.027], [0.954, 10.323, 23.118], [8.562, 6.836, 20.777], [2.425, 10.323, 24.508], [8.971, 8.572, 24.875], [5.469, 4.955, 17.327], [5.958, 8.504, 19.348], [3.72, 1.572, 24.88], [3.685, 3.318, 22.923], [6.058, 5.028, 19.408], [6.205, 6.823, 23.121], [1.284, 5.069, 24.931], [10.341, 8.572, 23.404], [5.096, 5.069, 23.407], [9.988, 2.934, 19.226], [5.127, 9.324, 12.278], [10.068, 8.662, 21.201], [8.927, 10.322, 22.917], [2.305, 4.946, 20.768], [4.524, 0.302, 19.062], [6.531, 8.571, 24.934], [4.894, 1.55, 21.272], [7.372, 3.326, 19.08], [1.278, 1.575, 24.933], [6.34, 1.667, 17.248], [0.539, 8.629, 19.228], [1.904, 10.14, 19.708], [3.724, 5.071, 24.876], [8.97, 1.567, 24.877], [4.626, 6.62, 19.276], [9.441, 5.171, 16.816], [8.884, 1.486, 17.411], [9.06, 4.563, 15.263], [9.463, 7.994, 12.911], [5.708, 8.194, 13.365], [3.621, 4.122, 13.368], [9.893, 10.495, 19.188], [5.18, 9.64, 9.149], [5.036, 6.483, 13.095], [3.751, 2.538, 16.895], [2.215, 2.818, 19.079], [0.104, 4.229, 14.517], [4.244, 0.103, 16.518], [4.85, 3.303, 19.384], [7.559, 1.571, 20.942], [0.615, 5.144, 19.024], [4.897, 2.173, 14.662], [3.792, 6.668, 16.957], [3.162, 6.2, 14.878], [1.993, 7.316, 19.631], [0.528, 1.781, 14.491], [7.231, 4.12, 15.362], [9.787, 1.477, 10.287]]}, "structure_after_r2SCAN": {"cell_angstrom": [10.5, 10.5, 30.0], "elements": "Si O O Si Si Si Si O O Si Si O Si O O O O O O Si O O Si O O O O Si O Si O Si O O O O O O Si O O O Si O Si O Si Si O Si O Si Si O O Si O O O O O O O Si O Si O O O O O O O O O Hf Hf Hf O O O Hf O Hf O Hf O Hf Hf Hf O O O Hf O O Hf Hf O O Hf Hf O O O Hf O O Hf O O Hf O O O O O Hf Hf O O Hf O O Hf O O Hf Hf O O O O O O O O O O O Hf O O O O O La Tc La Tc O O O O O O O La O O La O La O O La O O", "tags": "000110000011010101110110011001011111011101001111100011011110010010101010121212222212222122112112112121211122111211212122112212222111211211211122111111111111111111111111", "positions_angstrom": [[0.76, 0.581, 5.759], [4.452, 4.374, 7.925], [8.65, 3.185, 6.648], [4.322, 2.828, 13.061], [10.003, 5.156, 10.218], [4.683, 7.5, 6.458], [5.706, 1.906, 5.851], [0.191, 9.733, 6.466], [2.17, 0.05, 5.106], [8.631, 1.666, 6.059], [7.278, 6.546, 10.669], [6.966, 7.84, 11.581], [9.533, 9.768, 7.608], [-0.443, 9.099, 14.723], [4.379, 6.017, 5.845], [0.84, 6.107, 10.136], [1.183, 1.844, 6.684], [1.654, 0.639, 10.648], [8.91, 6.272, 10.752], [-0.175, 10.188, 15.871], [5.341, 3.475, 5.587], [3.925, 1.238, 9.625], [6.227, 3.65, 11.042], [3.704, 10.429, 7.361], [3.813, 7.754, 7.814], [4.236, 8.692, 14.474], [2.942, 8.067, 10.206], [9.352, 4.511, 7.252], [2.787, 3.875, 5.948], [3.492, 5.856, 13.237], [4.206, 8.718, 5.468], [1.236, 4.058, 17.33], [10.383, 9.878, 8.972], [10.047, 3.96, 11.302], [1.245, 5.692, 17.24], [9.148, 1.995, 12.736], [7.197, 1.58, 5.308], [7.646, 2.963, 10.631], [3.52, 3.986, 9.313], [-0.106, 3.264, 16.887], [8.646, 0.603, 7.301], [5.034, 3.49, 10.015], [1.56, 3.396, 6.895], [2.054, 3.38, 8.441], [3.972, 8.592, 9.126], [9.146, 0.838, 15.964], [2.341, 6.496, 10.606], [2.869, 1.688, 10.813], [2.367, 6.543, 12.246], [7.62, 7.162, 7.607], [9.89, 1.242, 5.066], [4.726, 0.668, 8.391], [9.104, 2.582, 11.256], [6.517, 5.247, 11.239], [8.622, 8.436, 7.604], [0.104, 0.168, 10.385], [7.004, 6.829, 9.075], [2.666, 3.25, 10.624], [1.199, 11.079, 15.55], [9.582, 4.357, 8.848], [0.354, 4.46, 6.616], [10.153, 9.666, 11.538], [4.675, 0.869, 5.132], [4.265, 4.461, 6.3], [4.07, 9.479, 17.344], [3.661, 10.243, 5.736], [3.383, 5.563, 9.869], [8.454, 5.859, 7.023], [6.814, 9.128, 13.83], [5.608, 1.663, 7.468], [5.85, 2.896, 12.469], [6.298, 7.531, 6.72], [1.144, 2.571, 21.134], [5.327, 2.507, 24.83], [6.033, 11.196, 19.037], [3.889, 2.506, 23.304], [4.966, 2.57, 19.372], [9.145, 6.002, 23.3], [5.002, 11.255, 23.017], [7.772, 6.0, 24.768], [2.476, 7.762, 22.824], [9.139, 2.506, 23.301], [8.12, 3.284, 15.175], [3.887, 9.508, 23.309], [2.474, 11.259, 22.821], [6.475, 11.255, 24.402], [7.734, 4.246, 22.816], [2.272, 7.561, 20.725], [6.477, 7.754, 24.402], [6.478, 4.251, 24.4], [3.502, 1.597, 12.335], [3.675, 5.984, 21.168], [2.516, 9.511, 24.782], [4.52, 4.211, 16.119], [6.338, 6.007, 20.863], [7.728, 7.756, 22.817], [2.386, 11.418, 20.706], [7.393, 11.202, 20.7], [0.075, 9.506, 24.829], [8.822, 5.998, 21.083], [1.225, 7.756, 24.406], [7.527, 4.296, 20.68], [5.01, 4.254, 23.008], [8.903, 2.45, 21.235], [8.575, 7.986, 19.055], [2.314, 4.243, 20.713], [-0.239, 4.254, 23.009], [5.333, 6.002, 24.829], [-0.303, 2.403, 19.72], [7.665, 6.508, 14.124], [6.243, 9.529, 20.934], [1.226, 4.254, 24.403], [5.893, 7.807, 19.135], [0.027, 9.413, 17.294], [-0.246, 7.756, 23.016], [3.368, 9.533, 20.932], [-0.248, 11.257, 23.015], [7.372, 7.794, 20.672], [1.222, 11.257, 24.406], [7.768, 9.506, 24.772], [4.477, 5.827, 17.292], [4.781, 9.493, 19.239], [2.518, 2.506, 24.778], [2.483, 4.252, 22.82], [4.91, 5.954, 19.362], [5.002, 7.757, 23.018], [0.081, 6.003, 24.829], [9.139, 9.507, 23.302], [3.894, 6.003, 23.305], [8.851, 3.903, 19.141], [4.788, 9.477, 11.987], [8.858, 9.613, 21.104], [7.724, 11.257, 22.815], [1.16, 5.866, 20.639], [3.459, 1.066, 19.005], [5.328, 9.505, 24.832], [3.709, 2.471, 21.16], [6.223, 4.274, 19.046], [0.075, 2.509, 24.83], [5.154, 2.644, 17.24], [-0.636, 9.578, 19.165], [0.739, 11.088, 19.62], [2.521, 6.005, 24.774], [7.768, 2.501, 24.774], [3.366, 7.514, 19.067], [8.424, 5.719, 16.756], [7.821, 2.397, 17.218], [8.101, 5.196, 15.156], [9.063, 8.331, 12.896], [5.363, 8.479, 13.18], [3.642, 4.315, 12.764], [8.742, 11.453, 19.055], [5.163, 9.658, 9.14], [4.881, 6.709, 12.929], [2.542, 3.414, 16.629], [1.136, 3.763, 18.971], [-0.785, 4.991, 14.468], [3.318, 0.993, 16.446], [3.697, 4.221, 19.282], [6.394, 2.502, 20.854], [-0.511, 6.117, 18.934], [4.236, 2.634, 14.702], [2.935, 7.43, 16.671], [3.242, 5.844, 14.846], [0.716, 8.289, 19.785], [-0.202, 2.525, 14.53], [6.248, 4.783, 15.369], [9.724, 1.513, 10.221]]}, "run_times": ["melt and quench of 2 cells with the learned potential PET-MAD, 64 runs (168 atoms): 2,134 to 11,784 s each on 4 vCPUs (AMD EPYC, Intel Xeon).", "r²SCAN relaxation, 128 runs (168 atoms): 155 to 1,141 s each on 16 vCPUs (AMD EPYC, Intel Xeon).", "HSE06 single point, 4 runs (168 atoms): 984 to 2,833 s each on 16 vCPUs (AMD EPYC, Intel Xeon)."]}